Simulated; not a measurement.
{"material": "amorphous SiO₂/largely crystalline HfO₂ with an oxide layer of Dy, at 10.9×10¹⁴ cations/cm²", "family": "thinner and thicker dipole layers between amorphous silica and largely crystalline hafnia", "design": {"dopant": "Dy", "codopant": null, "share": 50, "cations": 12}, "added_cations_1e14_per_cm2": {"Dy": 10.88}, "method": "Learned potentials made this structure. NEP89 quenched the two films, and PET-MAD relaxed them, and then, with every mass set to 25 u, melted the middle of the stack at 5000 K, held it at 3200 K for 4.5 ps, cooled it to 1400 K in 9 ps and then to 100 K, and relaxed it. r²SCAN in our DFT code at 500 eV (PAW, Γ point, dipole correction) then relaxed it for up to 12 steps, towards 0.12 eV/Å. Atoms tagged 0 stayed where the potentials put them, and those tagged 2 moved as one body. The undoped stacks' and crystalline oxides' values were calculated beforehand in our DFT code, with the same PAW files. A threshold shift is the vacuum step of a blank, which is the same stack with a layer of HfO₂, less this stack's. The learned potential is poor for open 4f shells, so it melted Y in place of Dy, and only the DFT relaxation tells the two apart. There Dy is trivalent, with its 4f electrons held in the core, so their levels are left out of the gap. The blank's layer has as many cations as this one. What HSE06 adds to the blank is taken from a blank with eight. No cell was tested for whether bonds still join the silica to the hafnia.", "check_against_measurements": "At this dose the method failed its check. With La, Al and Y, mean shifts from the blank were 0.37 V off, where predicting no shift gives 0.29, though the three came out in the measured order. From the stack with no layer, which wasn't the check's zero, they were 0.20 V off. The measured values were interpolated or scaled from other doses, and the other elements and quantities are unchecked at this one. Measured with Dy alone, in other stacks: about −0.25 V from a 1 nm cap, of which an unknown share reached the interface (Van Elshocht et al., Journal of Vacuum Science and Technology B 27, 209, 2009).", "limits": "There is no silicon channel, gate metal or fixed charge, and the layer was put at the interface by hand. The potentials have no explicit long-range electrostatics. PET-MAD's energies favour large dipoles more than r²SCAN's do, so it probably exaggerates differences between layers. The slab's free faces can set its gap. The melt's height is fixed by an assumed volume for each oxide, which the added thickness mostly repeats.", "note": "This is one small glass. Its step scatters from glass to glass by 0.6 to 1.2 V, depending on the layer, so only the mean of many is a prediction. A state's shares are as our DFT code divides it among the atoms, and another division would give other shares.", "caution": "Some of these results are doubtful; see the notes after them.", "zero_of_the_shifts": "The blank only adds HfO₂ to HfO₂, which should shift nothing, yet its vacuum step lies 0.41 ± 0.05 V from that of the stack with no layer, for an unknown cause. So the zero of these shifts is unsure by about that much, and those from the blank were mostly more negative than the measured ones.", "threshold_shift_of_all_cells_V": {"mean": -0.648, "standard_error": 0.07, "cells": 127, "mean_from_the_stack_with_no_layer": -0.243}, "r2SCAN": {"vacuum_step_hafnia_less_silica_eV": -1.319, "slab_gap_eV": 2.894, "highest_filled_state_shares": {"O": 0.94, "Si": 0.0, "Hf": 0.01, "Dy": 0.04}, "lowest_empty_state_shares": {"O": 0.48, "Si": 0.52, "Hf": 0.0, "Dy": 0.01}, "threshold_shift_V": -0.424, "largest_force_left_eV_per_angstrom": 0.566, "dopants": {"Dy": {"effective_coordination_number": 5.14, "oxygen_bond_angstrom": 2.252, "share_of_its_oxygens_on_Si": 0.36, "share_of_its_oxygens_on_Hf": 0.56}}, "Si_O_Si_bridges": 41, "oxygens_on_one_Si": 13, "O_O_bonds": 0}, "structure_from_the_learned_potentials": {"cell_angstrom": [10.5, 10.5, 31.0], "elements": "O O O O Si O O Si Si Si O O Si O O O O Si Si O O O O O Si Si O Si O O O O O Si Si Si O Si Si Si Si O O O O O O Si O O O O O O O O O O Si Si Si O O Si O O Si O O O Si O O O O O Hf O O Hf O O O O Hf O O O O O O O Hf O Hf O Hf O O Hf O O Hf Hf Hf Hf O Hf Hf O O Hf O O Hf O O O O O O Hf Hf O Hf O O O O O Hf Hf Hf O O Hf O Hf O O Hf O O O Dy Dy O O Dy O Dy O O Dy O O Dy Dy O O O O O O O O O O Dy Dy Dy Dy Dy O", "tags": "101101000001100010010001011001010111111110001101100101011110111010010001211112222122122111112211122211121112211212122121211121121212222212211222111111111111111111111111111111", "positions_angstrom": [[3.993, 6.686, 13.551], [8.428, 9.501, 7.646], [1.269, 2.6, 9.817], [10.155, 4.443, 18.658], [6.46, 1.243, 6.17], [6.574, 3.174, 17.265], [7.334, 5.438, 5.887], [0.918, 10.482, 6.684], [5.293, 10.36, 8.414], [8.407, 6.592, 6.345], [3.147, 2.494, 6.253], [10.033, 1.794, 18.251], [8.939, 9.133, 10.731], [2.041, 4.934, 6.223], [6.105, 4.55, 8.136], [6.341, 0.931, 7.762], [5.38, 10.446, 10.002], [0.314, 2.493, 8.497], [7.405, 8.448, 8.342], [1.41, 1.371, 12.309], [0.814, 1.424, 7.406], [8.409, 8.034, 5.515], [5.873, 8.886, 7.953], [7.318, 2.494, 10.894], [0.693, 5.272, 7.091], [5.24, 10.165, 11.619], [5.263, 3.114, 12.91], [3.574, 0.929, 6.298], [9.287, 2.164, 8.89], [4.986, 3.418, 10.53], [3.861, 0.274, 7.774], [6.604, 7.163, 13.4], [2.281, 0.068, 5.786], [1.219, 9.143, 9.452], [7.304, 5.67, 13.165], [0.11, 3.003, 19.119], [8.857, 5.824, 12.702], [1.699, 6.382, 9.88], [8.761, 1.848, 10.47], [10.093, 6.8, 12.28], [2.314, 0.052, 11.884], [7.872, 6.982, 7.837], [10.147, 10.115, 5.735], [5.003, 0.852, 5.5], [6.487, 0.07, 12.526], [2.208, 7.925, 9.789], [0.218, 3.897, 7.756], [6.243, 3.405, 11.697], [1.824, 10.354, 10.33], [9.927, 5.966, 6.32], [1.153, 6.205, 8.318], [4.917, 8.577, 11.904], [7.592, 0.254, 5.509], [3.865, 0.499, 11.938], [3.555, 4.084, 8.264], [9.292, 8.286, 12.079], [7.066, 4.653, 14.362], [8.807, 0.262, 10.807], [0.901, 2.669, 11.412], [6.264, 4.364, 6.505], [5.094, 7.851, 13.353], [10.214, 8.792, 9.845], [2.981, 5.505, 10.363], [4.898, 4.13, 9.177], [9.783, 2.634, 11.456], [6.743, 2.852, 6.055], [3.355, 4.049, 6.638], [0.415, 6.291, 10.929], [0.94, 9.397, 7.888], [4.732, 4.597, 5.949], [8.635, 9.6, 6.037], [7.628, 8.549, 9.95], [4.612, 9.494, 23.685], [6.021, 7.957, 21.429], [5.151, 9.91, 20.012], [6.218, 3.895, 21.336], [1.423, 2.698, 21.488], [7.381, 0.748, 25.444], [2.083, 9.492, 23.479], [0.841, 2.494, 25.067], [7.381, 7.75, 25.456], [7.702, 5.842, 19.787], [7.381, 4.243, 25.451], [4.938, 4.248, 25.493], [3.575, 10.299, 15.593], [4.938, 7.742, 25.496], [4.617, 2.496, 23.68], [8.617, 7.26, 21.846], [4.36, 0.25, 17.348], [8.65, 4.399, 21.875], [3.246, 3.986, 21.799], [2.528, 8.481, 16.052], [6.086, 2.495, 25.073], [9.86, 9.494, 23.688], [6.341, 1.27, 17.742], [3.686, 1.659, 14.943], [7.832, 2.553, 21.324], [4.939, 0.747, 25.496], [7.332, 6.003, 23.496], [6.085, 9.494, 25.077], [0.627, 0.217, 20.884], [10.321, 9.699, 18.162], [9.454, 0.343, 19.688], [0.836, 5.995, 25.069], [4.736, 2.587, 21.167], [1.642, 9.08, 21.42], [9.903, 7.118, 18.978], [3.498, 7.744, 23.964], [6.081, 5.995, 25.077], [8.121, 9.372, 19.992], [3.297, 7.815, 21.851], [8.745, 7.746, 23.978], [1.503, 0.362, 15.546], [7.331, 9.496, 23.492], [6.704, 6.005, 21.464], [4.615, 5.997, 23.677], [10.193, 4.248, 25.498], [10.478, 2.938, 15.658], [2.134, 7.748, 25.443], [6.034, 1.236, 21.75], [9.861, 5.998, 23.684], [2.6, 5.939, 21.13], [6.738, 9.851, 21.332], [3.094, 1.251, 21.527], [3.501, 4.246, 23.961], [2.019, 9.441, 12.968], [9.293, 9.795, 14.868], [2.088, 2.497, 23.479], [0.827, 7.332, 21.218], [2.134, 4.242, 25.436], [4.561, 7.922, 19.862], [3.503, 0.745, 23.962], [8.749, 4.247, 23.976], [10.194, 0.746, 25.496], [9.864, 2.498, 23.684], [0.84, 9.492, 25.068], [0.907, 4.685, 21.16], [8.751, 0.746, 23.973], [2.134, 0.743, 25.432], [4.768, 5.953, 20.643], [9.684, 6.042, 20.645], [2.085, 6.001, 23.483], [10.192, 7.743, 25.5], [7.336, 2.5, 23.49], [1.755, 2.52, 14.448], [8.073, 8.128, 18.146], [0.585, 6.904, 13.523], [2.598, 9.135, 19.637], [5.365, 3.314, 15.213], [6.291, 1.226, 15.606], [3.518, 4.797, 12.436], [1.71, 2.629, 19.444], [4.802, 2.167, 19.272], [3.079, 6.18, 15.624], [6.606, 4.994, 11.77], [1.571, 3.802, 12.299], [3.232, 0.675, 19.178], [0.756, 8.79, 14.548], [4.72, 5.174, 16.487], [7.645, 1.613, 19.524], [7.734, 10.336, 17.313], [5.032, 9.003, 14.556], [5.829, 7.542, 18.409], [0.986, 6.286, 16.496], [3.039, 4.298, 14.492], [9.976, 2.532, 20.604], [2.754, 6.617, 19.277], [8.554, 0.684, 21.873], [6.326, 5.324, 17.902], [9.793, 4.974, 16.524], [9.957, 0.762, 16.367], [1.243, 7.832, 18.11], [7.11, 10.094, 14.562], [8.046, 6.242, 16.919]]}, "structure_after_r2SCAN": {"cell_angstrom": [10.5, 10.5, 31.0], "elements": "O O O O Si O O Si Si Si O O Si O O O O Si Si O O O O O Si Si O Si O O O O O Si Si Si O Si Si Si Si O O O O O O Si O O O O O O O O O O Si Si Si O O Si O O Si O O O Si O O O O O Hf O O Hf O O O O Hf O O O O O O O Hf O Hf O Hf O O Hf O O Hf Hf Hf Hf O Hf Hf O O Hf O O Hf O O O O O O Hf Hf O Hf O O O O O Hf Hf Hf O O Hf O Hf O O Hf O O O Dy Dy O O Dy O Dy O O Dy O O Dy Dy O O O O O O O O O O Dy Dy Dy Dy Dy O", "tags": "101101000001100010010001011001010111111110001101100101011110111010010001211112222122122111112211122211121112211212122121211121121212222212211222111111111111111111111111111111", "positions_angstrom": [[4.261, 6.62, 13.472], [8.428, 9.501, 7.646], [1.329, 2.518, 9.764], [11.071, 4.163, 17.957], [6.46, 1.243, 6.17], [7.316, 2.937, 16.797], [7.334, 5.438, 5.887], [0.918, 10.482, 6.684], [5.293, 10.36, 8.414], [8.407, 6.592, 6.345], [3.147, 2.494, 6.253], [11.161, 1.412, 17.736], [9.085, 9.052, 10.677], [2.041, 4.934, 6.223], [6.105, 4.55, 8.136], [6.341, 0.931, 7.762], [5.318, 10.445, 10.006], [0.314, 2.493, 8.497], [7.405, 8.448, 8.342], [1.552, 1.15, 12.217], [0.814, 1.424, 7.406], [8.409, 8.034, 5.515], [5.873, 8.886, 7.953], [7.436, 2.36, 10.93], [0.693, 5.272, 7.091], [5.369, 9.996, 11.575], [5.192, 2.997, 12.716], [3.574, 0.929, 6.298], [9.287, 2.164, 8.89], [5.063, 3.01, 10.252], [3.861, 0.274, 7.774], [6.873, 6.888, 13.09], [2.281, 0.068, 5.786], [1.384, 9.076, 9.387], [7.458, 5.424, 12.604], [1.038, 2.761, 18.51], [8.896, 5.615, 11.894], [1.945, 6.343, 9.783], [8.877, 1.773, 10.478], [10.142, 6.647, 12.099], [2.386, -0.22, 11.799], [7.872, 6.982, 7.837], [10.147, 10.115, 5.735], [5.003, 0.852, 5.5], [6.672, -0.09, 12.373], [2.437, 7.877, 9.599], [0.218, 3.897, 7.756], [6.198, 3.21, 11.495], [2.079, 10.292, 10.192], [9.927, 5.966, 6.32], [1.153, 6.205, 8.318], [5.156, 8.37, 11.698], [7.592, 0.254, 5.509], [3.953, 0.116, 12.194], [3.555, 4.084, 8.264], [9.342, 8.142, 12.002], [7.398, 4.266, 13.681], [9.008, 0.18, 10.777], [1.05, 2.491, 11.368], [6.264, 4.364, 6.505], [5.433, 7.668, 13.135], [10.418, 8.678, 9.89], [3.307, 5.484, 10.232], [4.898, 4.13, 9.177], [9.934, 2.513, 11.473], [6.743, 2.852, 6.055], [3.355, 4.049, 6.638], [0.795, 6.263, 10.964], [0.94, 9.397, 7.888], [4.732, 4.597, 5.949], [8.635, 9.6, 6.037], [7.724, 8.545, 9.926], [5.483, 9.259, 23.122], [6.849, 7.709, 20.873], [6.005, 9.697, 19.501], [7.058, 3.656, 20.831], [2.265, 2.567, 20.964], [8.252, 0.513, 24.881], [2.954, 9.257, 22.915], [1.712, 2.259, 24.504], [8.252, 7.515, 24.893], [8.522, 5.49, 19.29], [8.251, 4.008, 24.887], [5.808, 4.013, 24.93], [4.136, 10.164, 15.263], [5.808, 7.507, 24.932], [5.487, 2.261, 23.116], [9.469, 7.033, 21.286], [5.081, -0.054, 16.976], [9.532, 4.151, 21.333], [4.106, 3.775, 21.241], [3.209, 8.426, 15.926], [6.957, 2.26, 24.51], [10.73, 9.259, 23.124], [7.005, 1.049, 17.276], [4.143, 1.672, 15.082], [8.693, 2.34, 20.749], [5.81, 0.512, 24.932], [8.203, 5.768, 22.932], [6.955, 9.259, 24.513], [1.51, -0.09, 20.242], [10.898, 9.408, 17.566], [10.28, 0.125, 19.172], [1.706, 5.76, 24.506], [5.594, 2.33, 20.667], [2.513, 8.836, 20.898], [10.58, 6.848, 18.437], [4.369, 7.51, 23.401], [6.951, 5.76, 24.513], [8.916, 9.157, 19.404], [4.149, 7.539, 21.28], [9.616, 7.511, 23.415], [2.039, 0.095, 15.019], [8.201, 9.261, 22.928], [7.516, 5.761, 20.926], [5.486, 5.762, 23.113], [11.064, 4.013, 24.934], [10.937, 2.71, 15.208], [3.005, 7.513, 24.879], [6.943, 1.005, 21.18], [10.732, 5.763, 23.12], [3.494, 5.71, 20.468], [7.591, 9.588, 20.786], [3.963, 1.002, 21.039], [4.372, 4.011, 23.398], [1.915, 8.956, 12.521], [9.828, 9.38, 14.606], [2.958, 2.262, 22.915], [1.697, 7.129, 20.498], [3.005, 4.007, 24.872], [5.431, 7.737, 19.271], [4.374, 0.51, 23.398], [9.62, 4.012, 23.413], [11.065, 0.511, 24.933], [10.734, 2.263, 23.12], [1.71, 9.257, 24.505], [1.762, 4.504, 20.592], [9.622, 0.511, 23.41], [3.005, 0.508, 24.869], [5.619, 5.716, 20.008], [10.491, 5.81, 20.089], [2.956, 5.766, 22.92], [11.063, 7.508, 24.937], [8.207, 2.266, 22.926], [2.292, 2.344, 14.203], [8.892, 7.974, 17.49], [0.27, 6.516, 13.56], [3.49, 8.9, 19.133], [5.909, 3.081, 14.932], [6.796, 1.002, 15.168], [3.699, 4.752, 12.386], [2.64, 2.476, 18.952], [5.609, 1.918, 18.783], [3.8, 6.068, 15.629], [6.406, 4.859, 11.382], [1.863, 3.588, 12.186], [3.956, 0.49, 18.73], [1.226, 8.305, 14.455], [5.476, 4.893, 16.13], [8.56, 1.43, 18.931], [8.332, 10.12, 16.723], [5.535, 8.809, 14.314], [6.693, 7.349, 17.844], [1.584, 6.438, 16.006], [3.211, 4.349, 14.434], [10.865, 2.33, 20.007], [3.604, 6.366, 18.593], [9.452, 0.467, 21.292], [7.156, 5.081, 17.444], [10.566, 4.893, 15.84], [10.508, 0.558, 15.842], [1.928, 7.726, 17.786], [7.646, 9.804, 14.272], [8.788, 5.986, 16.363]]}, "notes_on_the_results": {"known_limit": "Where our DFT code holds a lanthanide's 4f shell in the core, it uses pslibrary's PAW files with an added f projector. That projector was set by agreement with VASP, so a repeat in VASP isn't wholly independent. "}, "run_times": ["melt and quench of 2 cells with the learned potential PET-MAD, 64 runs (174 atoms): 2,479 to 5,408 s each on 4 vCPUs (AMD EPYC, Intel Xeon).", "r²SCAN relaxation in our DFT code, 127 runs (174 atoms): 151 to 1,354 s each on 16 vCPUs (AMD EPYC, Intel Xeon).", "HSE06 single point in our DFT code, 4 runs (174 atoms): 646 to 1,273 s each on 16 vCPUs (AMD EPYC, Intel Xeon)."]}